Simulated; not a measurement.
{"formula": "GdMnGe2O7", "space_group": "Cmme", "property": "refractive index and optical absorption", "method": {"name": "r²SCAN+U by independent particles, moved to HSE06's gap, without excitons, local fields, phonons or spin–orbit coupling", "program": "dft", "known_error": "We have no test on magnets, and in our tests on 54 other crystals with direct gaps over 1.2 eV, it missed the refractive index measured below the gap by 3% on average."}, "notes": ["In a magnet one shift for all transitions is crude, and those within an ion's own shell, which colour many such crystals, are missing. r²SCAN+U misplaces the f levels of Gd, so the transitions from or to them are unreliable.", "The onsets share the error of HSE06's gap. In our tests on 44 magnetic insulators of 3d metals, HSE06 missed the measured gap, mostly an edge of absorption, by 0.7 eV on average, and was usually too wide.", "Coordinates of k are in the reciprocal axes of the conventional cell.", "The remaining notes are on the crystal's structure and ground state.", "In our tests on oxides, the gap in r²SCAN with a U missed measured ones by 0.5 eV on average, and was about as often too wide as too narrow.", "r²SCAN+U can choose the wrong magnetic order, or give one to a crystal that really has none."], "caution": "The crystal's structure or ground state is in some doubt; see the notes after the results.", "structure": {"cell": {"a": 7.867, "b": 13.531, "c": 4.751}, "sites": [["Gd", "4a", 0.25, 0, 0], ["Mn", "4e", 0.25, 0.25, 0], ["Ge", "8m", 0, 0.137, 0.4802], ["O", "4g", 0, 0.25, 0.685], ["O", "8m", 0, 0.0468, 0.7391], ["O", "16o", 0.1726, 0.1459, 0.2421]], "relaxed_in": "r²SCAN+U (U = 1.7 eV on Mn)", "starting_structure": "a calculated one from the Materials Project"}, "values": {"refractive_index_at_long_wavelengths": 1.95, "electronic_permittivity": 3.81, "refractive_index_at_589_nm": 1.99, "refractive_index_at_589_nm_by_polarisation": {"along a": 1.91, "along b": 2.04, "along c": 2.01}, "birefringence_at_long_wavelengths": 0.117, "birefringence_at_589_nm": 0.129, "abbe_number": 34, "onset_of_direct_absorption_at_1_per_μm_eV": 3.81, "onset_above_band_gap_eV": 0.21, "onset_of_direct_absorption_at_10_per_μm_eV": 4.89, "direct_absorption_at_589_nm_per_μm": 0, "efficiency_of_an_ideal_solar_cell_0.5_μm_thick_by_direct_absorption_percent": 0.2}, "ground_state": {"method": "r²SCAN+U", "program": "dft", "energy_above_hull_meV_per_atom": 0, "magnetic_order": "antiferromagnetic", "kind_of_order_is_decided_in_this_method": false}, "notes_on_the_results": {"notes": ["Every transition is moved up by 1.50 eV, which makes the least direct gap 3.77 eV, as in HSE06. The band gap in HSE06 is 3.60 eV, and without phonons nothing is absorbed between the two.", "The transition across r²SCAN+U's least direct gap, at a point near k = (0.67, 0, 0.08), is weak: its Kane energy 2|p|²/m is 0.01 eV, as a mean over polarisations (0.00 along a, 0.00 along b and 0.03 along c). No transition at that point up to 3.0 eV higher has a mean Kane energy of 1 eV.", "The polarisations' onsets lie close together: their spread, from where one reaches 1 per μm to where all do, is 0.08 eV.", "Up to 11 eV, the mean ε₂, smoothed, has 5 peaks, of which the lowest in energy and the most prominent are 0.34 at 4.0 eV, 2.7 at 6.7 eV, 3.3 at 8.4 eV and 3.0 at 9.7 eV.", "The remaining notes are on the crystal's structure and ground state.", "The magnetic order is undecided, since the lowest states are too close to rank with confidence."]}, "run_times": {"this_property": ["HSE06 single point with band energies (22 atoms, 45 k-points, bands at 7 k-points, spin-polarised): 2.3 min on 16 vCPUs (AMD EPYC).", "r²SCAN+U single point with independent-particle optics, 2 runs (22 atoms, 160 k-points, spin-polarised): 1.9 min (1 k-point for the optics, 64 empty bands) and 22 min (93 empty bands) on 16 vCPUs (AMD EPYC).", "Together these used 6.9 vCPU-hours."]}}